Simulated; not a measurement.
{"formula": "CuIn2S4", "space_group": "Fd-3m", "property": "band gap", "method": {"name": "HSE06, without phonons or spin–orbit coupling", "program": "dft", "known_error": "In our tests HSE06 closed several narrow gaps, of up to 0.3 eV, and an optical one of 0.75 eV. A zero can also be false where the real crystal has a lower symmetry."}, "notes": ["The calculation keeps the crystal's symmetry, so it could miss a gap that needs orbitals or charges to order, or atoms to pair."], "values": {"band_gap_eV": 0.0, "band_gap_with_spin_orbit_eV": null}, "structure": {"origin_choice": 2, "cell": {"a": 10.52}, "sites": [["Cu", "8a", 0.125, 0.125, 0.125], ["In", "16d", 0.5, 0.5, 0.5], ["S", "32e", 0.2512, 0.2512, 0.2512]], "relaxed_in": "r²SCAN", "starting_structure": "a calculated one from the Materials Project"}, "ground_state": {"method": "r²SCAN", "program": "dft", "energy_above_hull_meV_per_atom": 66, "band_gap_eV": 0.0, "magnetic_order": "none"}, "notes_on_the_results": {"notes": ["HSE06 with spin–orbit coupling wasn't run, since so plain a metal would have no gap with it either."]}, "run_times": {"this_property": ["HSE06 single point with band energies (14 atoms, 4×4×4 k-mesh, bands at 1 k-point): 18 s on 16 vCPUs (AMD EPYC).", "HSE06 single point (14 atoms, 4×4×4 k-mesh): 12 s on 16 vCPUs (AMD EPYC).", "Together these used 8.0 vCPU-minutes."]}}